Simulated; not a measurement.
{"formula": "Ca3RhAg2", "space_group": "Cmmm", "property": "electric field gradients and quadrupole couplings", "method": {"name": "r²SCAN", "program": "dft", "known_error": "In our tests on 74 crystals, 83 quadrupole couplings of various elements lay typically 10% from the measured ones, and within 25% four times in five, though small ones can be far off."}, "notes": ["The gradients are for atoms at rest. Vzz is the tensor's principal value of largest size. A coupling is the size of eQVzz/h, for the isotope's tabulated quadrupole moment Q (Stone, IAEA, INDC(NDS)-0833, 2021). A site's number counts its element's sites in the structure's order."], "caution": "Some of these results are doubtful; see the notes after them.", "structure": {"cell": {"a": 5.045, "b": 15.091, "c": 7.287}, "sites": [["Ca", "4k", 0, 0, 0.2349], ["Ca", "8n", 0, 0.327, 0.2284], ["Rh", "4i", 0, 0.1625, 0], ["Ag", "2b", 0.5, 0, 0], ["Ag", "2c", 0.5, 0, 0.5], ["Ag", "4j", 0, 0.1638, 0.5]], "relaxed_in": "r²SCAN", "starting_structure": "a calculated one from the Alexandria database"}, "values": {"sites": {"Ca1": {"Vzz_1e21_V_per_m2": 0.81, "asymmetry": 0.94, "Vzz_axis": "along a", "isotope": "43Ca", "quadrupole_coupling_size_MHz": 0.799, "highest_NQR_line_MHz": 0.155}, "Ca2": {"Vzz_1e21_V_per_m2": 0.5, "asymmetry": 0.56, "Vzz_axis": "towards a neighbouring Ag", "isotope": "43Ca", "quadrupole_coupling_size_MHz": 0.495, "highest_NQR_line_MHz": 0.103}, "Rh": {"Vzz_1e21_V_per_m2": -0.65, "asymmetry": 0.77}, "Ag1": {"Vzz_1e21_V_per_m2": 4.48, "asymmetry": 0.21}, "Ag2": {"Vzz_1e21_V_per_m2": null}, "Ag3": {"Vzz_1e21_V_per_m2": -2.25, "asymmetry": 0.63}}}, "ground_state": {"method": "r²SCAN", "program": "dft", "energy_above_hull_meV_per_atom": 34, "magnetic_order": "none"}, "notes_on_the_results": {"notes": ["In 10²¹ V/m², Vzz comes out as +0.98 (asymmetry 0.63) at Ag2. That isn't given as a value, since it changes much with the k-points.", "At Ca1, a coarser mesh of k-points changes the gradient by 11%.", "At Ca2, a coarser mesh of k-points changes the gradient by 13%.", "At Rh, Ag1 and Ag3, a coarser mesh of k-points may change the gradient by up to a quarter, or by 0.04 × 10²¹ V/m² where it is small.", "Where the asymmetry is near 1, Vzz's sign and axis say little."]}, "run_times": {"this_property": ["r²SCAN single point with electric field gradients, 2 runs (12 atoms): 10 s (320 k-points) and 16 s (648 k-points) on 16 vCPUs (AMD EPYC)."]}}